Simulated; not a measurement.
{"formula": "CaMnRuO6", "space_group": "P312", "property": "phonon spectrum", "method": {"name": "harmonic phonons by finite displacements in r²SCAN+U", "program": "The DFT code for the forces and phonopy 4.13 for the dynamical matrices, with our own scripts for the force constants, their interpolation and the sums", "known_error": "In our tests on crystals that r²SCAN makes magnetic metals, the highest optical frequency at Γ, without any longitudinal shift, was typically 4% from the measured one and at worst 19% (12 crystals), but it gave a stable ferromagnet (hcp Co) a large imaginary mode in two programs. Those tests had phonopy's usual interpolation, and not this one, which hasn't been tested against measurement. It's least sure for the softest sound waves, which it can make too stiff or too soft, and so for the displacements, above all in layers, chains or molecules."}, "notes": ["The force constants are from frozen waves at 4 distinct wavevectors, on a superlattice that is at least 9 Å across.", "The electrons are smeared by 0.15 eV, which weakens any anomaly that comes from the Fermi surface.", "On a superlattice under 10 Å across the displacements may be off by 5% or more, since it has few of the long waves on which they rest.", "The sums over the modes are given whether or not the crystal survives to each temperature, and leave out anharmonicity, thermal expansion, the electrons' part and the spins' part.", "The forces are those of its calculated ferrimagnetic order at 0 K.", "The k-points can move a metal's low modes far: in our tests a denser mesh raised one by half in one metal, and made a large imaginary one real in another.", "An instability that the Fermi surface causes between the calculated wavevectors could be missed, as could a weak one to a uniform strain.", "The Debye temperature is that of a Debye spectrum with the same mean frequency, and can lie far from the usual one, which rests on the sound waves.", "The remaining notes are on the crystal's structure and ground state.", "r²SCAN+U can choose the wrong magnetic order, or give one to a crystal that really has none."], "caution": "Some of these results are doubtful; see the notes after them.", "values": {"has_imaginary_modes": false, "highest_frequency_cm-1": 706, "optical_frequencies_at_gamma_cm-1": [163, 187, 187, 204, 226, 226, 280, 280, 285, 323, 346, 346, 452, 452, 474, 474, 507, 517, 517, 595, 619, 624, 624, 706], "frequencies_at_zone_boundary_cm-1": {"M": [47, 102, 125, 143, 164, 177, 202, 204, 236, 246, 269, 286, 301, 350, 354, 424, 448, 486, 504, 523, 534, 555, 565, 601, 630, 646, 695], "L": [52, 86, 139, 146, 165, 169, 212, 212, 220, 240, 268, 277, 301, 360, 363, 438, 457, 487, 512, 520, 531, 582, 595, 595, 613, 648, 663], "A": [78, 78, 111, 166, 166, 197, 206, 206, 207, 276, 291, 291, 299, 357, 357, 469, 469, 480, 480, 508, 519, 519, 589, 616, 616, 665, 682]}, "dispersion_cm-1": {"(ζ, 0, 0)": {"ζ = 0": [0, 0, 0, 163, 187, 187, 203, 226, 226, 280, 280, 285, 323, 346, 346, 452, 452, 474, 474, 507, 517, 517, 595, 619, 624, 624, 706], "ζ = 1/4*": [40, 74, 133, 153, 170, 172, 185, 223, 229, 254, 277, 291, 313, 343, 352, 448, 456, 483, 484, 513, 526, 527, 587, 611, 627, 635, 697], "ζ = 1/2": [47, 102, 125, 143, 164, 177, 202, 204, 236, 246, 269, 286, 301, 350, 354, 424, 448, 486, 504, 523, 534, 555, 565, 601, 630, 646, 695]}, "(ζ, ζ, 0)": {"ζ = 0": [0, 0, 0, 163, 187, 187, 203, 226, 226, 280, 280, 285, 323, 346, 346, 452, 452, 474, 474, 507, 517, 517, 595, 619, 624, 624, 706], "ζ = 1/3*": [107, 110, 116, 130, 150, 187, 202, 217, 240, 249, 264, 277, 324, 328, 359, 404, 453, 485, 519, 520, 543, 552, 558, 599, 619, 670, 683], "ζ = 1/2": [47, 102, 125, 143, 164, 177, 202, 204, 236, 246, 269, 286, 301, 350, 354, 424, 448, 486, 504, 523, 534, 555, 565, 601, 630, 646, 695]}, "(0, 0, ζ)": {"ζ = 0": [0, 0, 0, 163, 187, 187, 203, 226, 226, 280, 280, 285, 323, 346, 346, 452, 452, 474, 474, 507, 517, 517, 595, 619, 624, 624, 706], "ζ = 1/4*": [53, 53, 77, 173, 180, 183, 207, 212, 220, 279, 280, 292, 313, 349, 354, 461, 465, 472, 479, 508, 517, 518, 591, 619, 621, 642, 695], "ζ = 1/2": [78, 78, 111, 166, 166, 197, 206, 206, 207, 276, 291, 291, 299, 357, 357, 469, 469, 480, 480, 508, 519, 519, 589, 616, 616, 665, 682]}}, "density_of_states": {"bin_width_cm-1": 40, "percent_of_modes": [0, 4, 5, 6, 9, 9, 9, 6, 6, 2, 2, 6, 8, 9, 5, 8, 4, 2]}, "mean_frequency_cm-1": 365, "mean_frequency_by_element_cm-1": {"Ca": 186, "Mn": 295, "Ru": 241, "O": 427}, "debye_temperature_of_the_mean_frequency_K": 700, "widest_gap_cm-1": 28, "branch_groups": [{"branches": 15, "range_cm-1": [0, 376], "kinetic_energy_percent": {"O": 48, "Ca": 20, "Ru": 17, "Mn": 16}}, {"branches": 12, "range_cm-1": [404, 706], "kinetic_energy_percent": {"O": 90}}], "zero_point_energy_meV_per_atom": 67.9, "vibrational_free_energy_meV_per_atom": {"50 K": 68, "100 K": 66, "200 K": 58, "298 K": 42, "600 K": -41, "1000 K": -207}, "vibrational_entropy_J_per_K_mol_atoms": {"50 K": 1.1, "100 K": 4.3, "200 K": 11.8, "298 K": 18.6, "600 K": 33.5, "1000 K": 45.6}, "isochoric_heat_capacity_J_per_K_mol_atoms": {"50 K": 2.5, "100 K": 7.2, "200 K": 14.7, "298 K": 18.9, "600 K": 23.1, "1000 K": 24.2}, "isochoric_specific_heat_at_298_K_J_per_g_K": 0.582, "mean_on_site_force_constant_N_per_m": {"Ca": 90, "Mn": 373, "Ru": 534, "O": 199}, "rms_displacement_along_one_axis_at_298_K_Å": {"Ca": 0.091, "Mn": 0.078, "Ru": 0.074, "O": 0.09}, "rms_displacement_along_one_axis_at_0_K_Å": {"Ca": 0.051, "Mn": 0.04, "Ru": 0.034, "O": 0.057}, "rms_displacement_by_axis_at_298_K_Å": {"Ca": {"c": 0.081, "perpendicular to c": 0.096}, "Mn": {"c": 0.086, "perpendicular to c": 0.074}, "Ru": {"c": 0.079, "perpendicular to c": 0.072}, "O": {"c": 0.093, "perpendicular to c": 0.088}}}, "structure": {"cell": {"a": 5.021, "c": 4.993}, "sites": [["Ca", "1a", 0, 0, 0], ["Mn", "1d", "1/3", "2/3", 0.5], ["Ru", "1f", "2/3", "1/3", 0.5], ["O", "6l", 0.0036, 0.3747, 0.7088]], "relaxed_in": "r²SCAN+U (U = 1.7 eV on Mn)", "starting_structure": "a calculated one from the Alexandria database"}, "ground_state": {"method": "r²SCAN+U", "program": "dft", "energy_above_hull_meV_per_atom": 35, "magnetic_order": "ferrimagnetic", "kind_of_order_is_decided_in_this_method": false}, "notes_on_the_results": {"notes": ["For the interpolation, each force constant is shared among its pair's periodic images, with weights that fall as the seventh power of their distance, and the shares are then adjusted to meet Born and Huang's conditions of rotational invariance and zero stress. That leaves the modes at the superlattice's own wavevectors as they were calculated.", "The zone's boundary is listed only where a wave doubles the cell. The softest mode there has 43% of its kinetic energy on Ru, 35% on Mn and 20% on O. Mn moves furthest.", "It's calculated as a metal, without LO–TO splitting, so if the real crystal has a gap, the top of each band of modes may be too low.", "The dispersion's lines are in the reciprocal axes of the conventional cell, and run from Γ up to the wave that doubles the primitive cell. A point with * is interpolated, which is least sure for the lowest branches, and can make a real mode imaginary, or an imaginary one real. On a superlattice under 10 Å across, a low mode with * can be off by half or more, as one was in our test of HfVGe.", "The remaining notes are on the crystal's structure and ground state.", "The magnetic order is undecided, since the lowest states are too close to rank with confidence.", "The Ru ions lie on a symmetry axis and, by a rough count from the net moment, may have their d level partly filled. Uniform strains that split it led to no clearly lower state, but no run started from a Jahn–Teller distortion that alternates from ion to ion. So r²SCAN+U could have missed a gap that needs such a distortion, or an order of the orbitals or charges.", "The crystal comes out as a metal with its U, which suits insulators: a U favours moments, and an order of charges or orbitals that would open a gap can be missed.", "The ground state leaves out spin–orbit coupling, which is strong on Ru, and can change or remove the moments, and with them the order and any gap."]}, "run_times": {"this_property": ["r²SCAN+U single point (9 atoms, 648 k-points, spin-polarised): 53 s on 4 vCPUs (AMD EPYC).", "r²SCAN+U single point, 46 runs (spin-polarised): from 22 s (9 atoms, 648 k-points) to 89 s (18 atoms, 324 k-points) on 16 vCPUs, summing to 41 min.", "phonopy, phonon spectrum and thermal properties from given force constants (9 atoms): 2 s on 4 vCPUs (AMD EPYC).", "phonopy, phonon spectrum and thermal properties from given force constants (9 atoms): 1 s on 1 vCPU (Intel Xeon).", "phonopy, phonon density of states from given force constants (9 atoms): 1 s on 1 vCPU (Intel Xeon).", "phonopy, phonon dispersion from given force constants (9 atoms): 1 s on 1 vCPU (Intel Xeon).", "Together these used 11 vCPU-hours."]}}